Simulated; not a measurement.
{"formula": "C22H10O4", "space_group": "P-1", "property": "relaxed structure and formation energy", "method": {"name": "r²SCAN+rVV10", "program": "dft", "known_error": "On molecular and organic crystals with hydrogen in our tests, none with a Hubbard U, it put 14 formation energies 0.1 eV per atom below their measured enthalpies, and made volumes 5% too small, on average. Its competing phases and elements may have used any of our builds. Put on one zero, their energies agreed within 0.13 meV per atom in nine of ten, but about one magnetic run in fifty ended in another state."}, "notes": ["The hull is built from a list of measured and predicted phases of these elements, in the same method. Most of those were relaxed by a learned potential and then loosely by DFT, which in a few left the potential's cell as it was.", "The formation energy leaves out zero-point energy, which matters with so much hydrogen.", "The cohesive energy is relative to free atoms, and not to free molecules.", "An organic compound can lie far above the hull and still keep, since its bonds change only over high barriers.", "The groups are judged by their atoms' distances, and leave out bonds to metals.", "A label such as C1 counts that element's sites, in the structure's order.", "The formation energy is relative to graphite, H₂ molecules and O₂ molecules.", "Our list of phases has no other structure of this formula, so none was compared."], "caution": "Some of these results are doubtful; see the notes after them.", "values": {"formation_energy_eV_per_atom": -0.131, "energy_above_hull_meV_per_atom": 242, "cohesive_energy_eV_per_atom": 5.81, "band_gap_eV": 1.9, "gap_is_direct": true, "least_direct_gap_eV": 1.9, "density_g_per_cm3": 1.57, "volume_Å3_per_atom": 9.92, "magnetic_order": "none", "covalent_groups_of_non_metals_per_formula_unit": {"C22H10O4": 1}, "dimensions_of_bonding": 0, "is_polar": false, "nearest_neighbours_Å": {"C–H": 1.08, "C–O": 1.22, "C–C": 1.39}, "neighbours": {"C1 and C10": "1 O at 1.22 Å and 2 C at 1.48 to 1.49 Å", "C2, C5, C7 and C11": "3 C at 1.39 to 1.49 Å", "C3, C4, C6, C8 and C9": "1 H at 1.08 Å and 2 C at 1.39 to 1.40 Å (C–C–C 120°)", "H1, H2, H3, H4 and H5": "1 C at 1.08 Å", "O1 and O2": "1 C at 1.22 Å"}, "lowest_mixture_of_other_formulas": [{"formula": "C", "share_of_atoms": 0.597}, {"formula": "H2O", "space_group": "R-3", "share_of_atoms": 0.333, "formation_energy_eV_per_atom": -1.067, "structure_is_from": "the Materials Project"}, {"formula": "CH4", "space_group": "I-43m", "share_of_atoms": 0.069, "formation_energy_eV_per_atom": -0.258, "structure_is_from": "the Materials Project"}], "energy_above_that_mixture_meV_per_atom": 242}, "measured": ["Measured at 113 K: a = 4.689 Å, b = 7.354 Å, c = 11.097 Å, α = 98.67°, β = 93.32° and γ = 98.59° (Crystal Growth & Design, 2008; COD 4503641). The relaxed volume is 4.2% smaller. In the measured cell, the relaxed fractional coordinates put every atom but H within 0.06 Å of its measured place, and every H within 0.18 Å. A measured place of H is often rough, above all where it was found with X-rays, which hardly see H and put it too near the atom that it is bonded to.", "Measured: volume 10.54 Å³/atom (293 K, diffraction).", "Measured: volume 10.35 Å³/atom (113 K, diffraction)."], "structure": {"cell": {"a": 4.65, "b": 7.144, "c": 11.055, "alpha": 100.52, "beta": 92.69, "gamma": 97.47}, "sites": [["C", "2i", 0.0052, 0.2443, 0.0484], ["C", "2i", 0.0353, 0.7732, 0.8222], ["C", "2i", 0.1062, 0.3202, 0.3964], ["C", "2i", 0.1196, 0.8119, 0.5795], ["C", "2i", 0.1503, 0.3404, 0.2753], ["C", "2i", 0.2637, 0.9041, 0.797], ["C", "2i", 0.2624, 0.3752, 0.0244], ["C", "2i", 0.3042, 0.9243, 0.6762], ["C", "2i", 0.3177, 0.3865, 0.9033], ["C", "2i", 0.3931, 0.4813, 0.2523], ["C", "2i", 0.4461, 0.4899, 0.1218], ["H", "2i", 0.1518, 0.8263, 0.4849], ["H", "2i", 0.1752, 0.2989, 0.828], ["H", "2i", 0.2519, 0.4066, 0.4709], ["H", "2i", 0.4084, 0.9884, 0.8727], ["H", "2i", 0.4799, 0.0283, 0.6576], ["O", "2i", 0.1655, 0.8436, 0.0369], ["O", "2i", 0.4525, 0.4117, 0.6636]], "relaxed_in": "r²SCAN+rVV10", "before_relaxation": {"source": "a measured one from the Crystallography Open Database", "space_group": "P-1", "cell": {"a": 4.689, "b": 7.354, "c": 11.097, "alpha": 98.67, "beta": 93.32, "gamma": 98.59}, "sites": [["C", "2i", 0.0057, 0.2451, 0.0492], ["C", "2i", 0.0357, 0.7734, 0.821], ["C", "2i", 0.1007, 0.318, 0.3961], ["C", "2i", 0.1229, 0.8143, 0.5802], ["C", "2i", 0.1454, 0.3384, 0.275], ["C", "2i", 0.2621, 0.9049, 0.7952], ["C", "2i", 0.2636, 0.3766, 0.0251], ["C", "2i", 0.3024, 0.9248, 0.6753], ["C", "2i", 0.3197, 0.3878, 0.9042], ["C", "2i", 0.3867, 0.4799, 0.2513], ["C", "2i", 0.4436, 0.4886, 0.1207], ["H", "2i", 0.1534, 0.8293, 0.4981], ["H", "2i", 0.1971, 0.3114, 0.839], ["H", "2i", 0.2227, 0.3942, 0.4616], ["H", "2i", 0.3876, 0.9801, 0.86], ["H", "2i", 0.4547, 0.0153, 0.6579], ["O", "2i", 0.1629, 0.8419, 0.0349], ["O", "2i", 0.4641, 0.4137, 0.666]]}}, "notes_on_the_results": {"notes": ["DFT reaches this structure both by itself and after a learned potential has taken the relaxation's first steps. No distortion of lower symmetry was looked for, except any that an order of spins or orbitals brings, so the crystal may be unstable against one.", "The strongest bonds, judged by their lengths, form separate C₂₂H₁₀O₄ groups, and the shortest contact between those is H–O at 2.26 Å. Between atoms other than H it is C–O at 3.03 Å.", "No moments survive from a start with parallel spins.", "The band gap is direct, at the zone-boundary point k = (0.5, −0.5, 0). The valence bands are as high at the zone-boundary point k = (0.5, 0, 0), to within 0.01 eV. Here k is in the reciprocal axes of the conventional cell.", "In our tests on crystals of molecules, so narrow a gap in r²SCAN+rVV10 was typically 25 to 40% narrower than HSE06's, which may itself be too narrow."]}, "run_times": {"relaxation_and_ground_state": ["The learned potential PET-MAD, first guess at the structure, which DFT may not use (36 atoms): 32 s on 4 vCPUs (AMD EPYC).", "r²SCAN+rVV10 single point, 2 runs (36 atoms, 30 k-points, spin-polarised): 8 to 11 s each on 16 vCPUs (AMD EPYC).", "r²SCAN+rVV10 relaxation, 5 runs (36 atoms): from 4 s (30 k-points, 2 steps) to 20 s (30 k-points, 12 steps) on 16 vCPUs, summing to 57 s.", "r²SCAN+rVV10 single point with band energies, 2 runs (36 atoms, 30 k-points): 10 s (bands at 46 k-points) and 11 s (bands at 131 k-points) on 16 vCPUs (AMD EPYC).", "Together these used 28 vCPU-minutes."]}}